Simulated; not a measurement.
{"step": "MoF5* + Zn* → MoF4* + ZnF*", "face": "Mo(110)", "about": "Part of a network of reactions for the thermal atomic layer deposition of Mo on itself. The slab was cut from the crystal at rev-vdW-DF2's lattice (a = 3.149 Å), and is 6.7 Å thick, with its lowest 50% of atoms held. In rev-vdW-DF2's tests of this slab with Cl, CO and an adatom, a finer k-mesh than the energies' moved an energy of adsorption by up to 0.03 eV (1.5%), a wider cell (where the site was the same) by 0.02 eV (0.8%), and more held layers by 0.02 eV (0.9%), where the percentages are of those energies' mean size. ", "method": "Plane-wave PAW DFT in our DFT code. rev-vdW-DF2 made the structures and vibrations, from starts that learned potentials proposed, and r²SCAN+rVV10, optB88-vdW and RPBE are single points on those structures. optB88-vdW is close kin to rev-vdW-DF2, so their agreement shows little, and RPBE has no dispersion, so it binds large fragments too weakly. A star marks what is adsorbed. Each fragment is alone in its cell on a clean face, where a film that grows is crowded and rough. Energies are electronic, with no zero-point energy unless they say so. The slab is Mo64, with its lowest 32 atoms held, in a cell of 1.12 nm² by 22.5 Å, with a dipole correction. Its k-mesh is 2×2 shifted for structures and 3×3 for energies, which are extrapolated from a Gaussian smearing of 0.2 eV. Each energy had a search for lower electronic states. rev-vdW-DF2's also tested for a magnet, and the other methods have spin only where it found one. Wavenumbers are with the slab held still, so by the reduced mass the stretch of a bond to one of its atoms is too low, by up to about half where that atom is much the lighter. Reactants and products are each at their lowest found, and apart, from runs that aren't among those timed here. For a metal complex that any cycle doses, a whole silane, H2, O2, O3 and N2O, that is only among the forms in which it lands from the gas. Atoms count as bonded within 1.22 times the sum of their covalent radii plus 0.1 Å, and hollows of different stacking aren't told apart.", "search": "The learned potential PET-MAD began 36 scans and 80 guesses with the bonds half made, and refined the lowest, which it also tried at 24 other places. Another learned potential climbed from 32 copies of the lowest tops. DFT tried 2 of the lowest paths, and a lower one may exist. Moves between sites and conformers are taken to be faster than the step. One calculator jumped between all these structures, which is the likely cause of any warning on its trajectory's energy.", "known_errors": ["Against 15 barriers of small molecules on Ru, Rh, Ir and NiAl, derived from measurements (three are those of functionals that match molecular beams, one of them RPBE), the mean absolute error was 0.41 eV (46% of the mean size) in rev-vdW-DF2, 0.50 (55%) in r²SCAN+rVV10, 0.35 (39%) in optB88-vdW and 0.16 (18%) in RPBE. On average rev-vdW-DF2 put the 7 from the gas 0.56 eV (77%) too low, the 5 splittings on the surface 0.29 eV (31%) too low and the 3 recombinations 0.28 eV (22%) too high. In rev-vdW-DF2, 29 differences between them of over 0.2 eV (0.87 on average) were 58% off, and 86% had the right sign. So rev-vdW-DF2 missed our pass mark (0.2 eV and 25%, with differences under 50% off and 85% right in sign). RPBE met it. Trends between faces are barely tested. No measured case had a halogen, a precursor or a large ligand, or was on Mo or a silicide.", "In all 26 whole reactions that were checked against tabulated enthalpies (of metal halides, carbonyls and RuO₄), all four methods put the way from the gaseous precursor to the film too far uphill, by a mean 1.6 to 1.9 eV a molecule (47% to 57% of the mean size). Their spread doesn't show this error, and how it's shared among the steps is unknown.", "A random 162 steps were searched again on PET-MAD alone, about three times as hard and from another seed. In rev-vdW-DF2 its top was over 0.1 eV lower (about 14% of a typical barrier) in 24, and that much higher in 11. Only 10 of the lower ones were converged saddles that lead to the products, and those were at most 0.5 eV lower.", "As a test of the program alone, VASP made r²SCAN+rVV10 single points on the same structures for 1099 steps of smaller fragments without spin. Its barriers differed from our DFT code's by a mean 0.004 eV (0.6% of their mean size), and by at most 0.03."], "outcome": "On the lowest proposed path DFT couldn't converge this step's saddle, so the barrier is only an estimate, which may be too high or too low. The top is no stationary point: DFT relaxed it with its reacting coordinates held where PET-MAD's path was highest, and with springs on any other bond within the adsorbate that was about to part. ", "reaction_energy_eV": {"rev-vdW-DF2": -0.31, "r²SCAN+rVV10": -0.22, "optB88-vdW": -0.33, "RPBE": -0.19, "range": "0.14 eV, 53% of their mean size (0.11 eV without RPBE)", "signs": "agree"}, "in_rev-vdW-DF2": {"apart": {"MoF5*": "Mo to 4 Mo; F to 1 Mo (×4)", "Zn*": "Zn to 4 Mo", "MoF4*": "Mo to 4 Mo; F to 1 Mo (×4)", "ZnF*": "Zn to 3 Mo; F to 1 Mo"}, "at_the_top": {"bonds_to_the_slab_Å": {"Mo1–Mo(s)": [2.44, 2.82, 2.91, 3.08], "F2–Mo(s)": [2.19], "F3–Mo(s)": [2.04], "F4–Mo(s)": [2.12], "F5–Mo(s)": [2.21], "F6–Mo(s)": [2.27, 2.41], "Zn7–Mo(s)": [2.65, 2.65, 2.96, 2.97]}, "own_bonds_Å": {"Mo1–F2": 2.03, "Mo1–F4": 2.04, "Mo1–F5": 1.99, "Mo1–F6": 2.14}, "bader_charge_e": -2.01, "bader_charges_e": {"Mo1": 1.35, "F2": -0.68, "F3": -0.7, "F4": -0.67, "F5": -0.67, "F6": -0.7, "Zn7": 0.05}, "work_function_eV": {"clean": 4.84, "with_it": 4.74}, "d_band_centre_of_the_bonded_atoms_when_clean_eV": -0.21, "largest_move_of_a_slab_atom_Å": 0.21, "wavenumbers_cm-1": "153i 49 66 87 87 116 136 145 181 212 234 242 260 274 302 310 333 380 422 450 481"}}, "run_times": ["a search for a fragment's poses with the learned potential PET-MAD (70 atoms): 391 s on 16 vCPUs (AMD EPYC).", "a search for a step's saddles with the learned potential PET-MAD (71 atoms): 1,248 s on 16 vCPUs (AMD EPYC).", "rev-vdW-DF2 search for a saddle and its ends in our DFT code, with the learned potential PET-MAD choosing the steps (71 atoms): 1,682 s on 16 vCPUs (AMD EPYC).", "rev-vdW-DF2 relaxation of a slab in our DFT code (64 atoms): 29 s on 16 vCPUs (AMD EPYC).", "rev-vdW-DF2 single point on a slab in our DFT code, with a search for lower electronic states, 3 runs (64 to 71 atoms): 19 to 304 s each on 16 vCPUs (AMD EPYC).", "r²SCAN+rVV10 single point on a slab in our DFT code, with a search for lower electronic states, 2 runs (64 to 71 atoms): 121 to 123 s each on 16 vCPUs (AMD EPYC).", "optB88-vdW single point on a slab in our DFT code, with a search for lower electronic states, 2 runs (64 to 71 atoms): 37 to 43 s each on 16 vCPUs (AMD EPYC).", "RPBE single point on a slab in our DFT code, with a search for lower electronic states, 2 runs (64 to 71 atoms): 32 to 40 s each on 16 vCPUs (AMD EPYC).", "searches for saddles and their ends with a learned potential, and not DFT (71 atoms): 30 s on one shared H100.", "rev-vdW-DF2 force constants of an adsorbate by finite differences in our DFT code, 2 runs (71 atoms): 249 to 375 s each on 16 vCPUs (Intel Xeon)."]}